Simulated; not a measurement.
{"formula": "LaY2In", "space_group": "Immm", "property": "relaxed structure and formation energy", "method": {"name": "r²SCAN", "program": "dft", "known_error": "On alloys and other crystals with few anions or none in our tests, it missed measured formation enthalpies by 0.05 eV per atom and volumes by 1.5% on average. Its competing phases and elements may have used any of our builds. Put on one zero, their energies agreed within 0.13 meV per atom in nine of ten, but about one magnetic run in fifty ended in another state."}, "notes": ["A learned potential took the relaxation's first steps, and DFT finished it. No distortion of lower symmetry was looked for, except any that an order of spins or orbitals brings, so the crystal may be unstable against one.", "The hull is built from a list of measured and predicted phases of these elements, in the same method. Most of those were relaxed by a learned potential and then loosely by DFT, which in a few left the potential's cell as it was.", "In our tests the cohesive energies of 22 transition metals missed by 0.4 eV per atom on average, and a compound carries its elements' errors in proportion.", "The states at the Fermi level are averaged over about 0.1 eV.", "The formation energy is relative to double hcp La, hcp Y (ferromagnetic in r²SCAN, unlike the real metal; the moments lower that metal by about 40 meV per Y atom) and tetragonal In.", "Our list of phases has no other structure of this formula, so none was compared."], "structure": {"cell": {"a": 3.911, "b": 5.625, "c": 11.653}, "sites": [["La", "2a", 0, 0, 0], ["Y", "4j", 0.5, 0, 0.2824], ["In", "2c", 0.5, 0.5, 0]], "relaxed_in": "r²SCAN", "before_relaxation": {"source": "a calculated one from the Alexandria database", "space_group": "Immm", "cell": {"a": 3.918, "b": 5.59, "c": 11.578}, "sites": [["La", "2a", 0, 0, 0], ["Y", "4j", 0.5, 0, 0.2805], ["In", "2c", 0.5, 0.5, 0]]}}, "values": {"formation_energy_eV_per_atom": -0.305, "energy_above_hull_meV_per_atom": 73, "cohesive_energy_eV_per_atom": 3.95, "band_gap_eV": 0.0, "states_at_fermi_level_per_eV_per_atom": 1.13, "unenhanced_sommerfeld_coefficient_mJ_per_K2_per_mol_of_atoms": 2.67, "density_g_per_cm3": 5.59, "volume_Å3_per_atom": 32.04, "magnetic_order": "none", "dimensions_of_bonding": 3, "is_polar": false, "nearest_neighbours_Å": {"Y–In": 3.2, "La–In": 3.43}, "neighbours": {"La": "4 In at 3.43 Å, 8 Y (4 at 3.79 and 4 at 3.83 Å) and 2 La at 3.91 Å", "Y": "2 In at 3.20 Å, 6 Y (4 at 3.51 and 2 at 3.91 Å) and 4 La (2 at 3.79 and 2 at 3.83 Å)", "In": "4 Y at 3.20 Å and 4 La at 3.43 Å"}, "shortest_distances_of_other_pairs_Å": {"In–In": 3.91}, "lowest_mixture_of_other_formulas": [{"formula": "Y2In", "space_group": "P6_3/mmc", "share_of_atoms": 0.5, "formation_energy_eV_per_atom": -0.495, "structure_is_from": "the Materials Project"}, {"formula": "La3In", "space_group": "P6_3/mmc", "share_of_atoms": 0.333, "formation_energy_eV_per_atom": -0.392, "structure_is_by_analogy": true}, {"formula": "Y", "share_of_atoms": 0.167}], "energy_above_that_mixture_meV_per_atom": 73}, "notes_on_the_results": {"notes": ["The La₃In in the mixture lies 6 meV per atom below a measured form, which is in space group Pm-3m (COD 1538828).", "No lower state came from starting with parallel or opposed spins. The first, coarse run had moments, which died in the relaxation."]}, "run_times": {"relaxation_and_ground_state": ["The learned potential PET-MAD, first guess at the structure, which DFT may not use (4 atoms): 14 s on 4 vCPUs (Intel Xeon).", "r²SCAN single point, 13 runs: from 9 s (4 atoms, 243 k-points, light settings) to 33 s (8 atoms, 150 k-points, spin-polarised, light settings) on 4 vCPUs (Intel Xeon), summing to 3.5 min.", "r²SCAN single point, 5 runs (8 atoms, spin-polarised, light settings): from 6 s (200 k-points) to 9 s (240 k-points) on 16 vCPUs (AMD EPYC), summing to 37 s.", "r²SCAN relaxation, 3 runs (4 atoms): from 7 s to 45 s (both of those: 320 k-points, spin-polarised, 6 steps) on 16 vCPUs, summing to 60 s.", "r²SCAN single point with band energies (4 atoms, 360 k-points, bands at 249 k-points): 20 s on 4 vCPUs (Intel Xeon).", "Together these used 42 vCPU-minutes."]}}